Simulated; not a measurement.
{"formula": "AgIn5Se8", "space_group": "P-42m", "property": "point defect", "of": {"defect": "In on Se's site", "site": ["Se", "4n", 0.2754, 0.2754, 0.8836]}, "method": {"name": "HSE06 supercell at one k-point, with the atoms held where r²SCAN+rVV10 left them after a search in PBEsol, and corrected for its size", "program": "VASP 6.6.1, with our DFT code for the band gap and the permittivities, and pydefect 0.10.1 for the correction"}, "notes": ["Charges from +3 to −3 were calculated, in a supercell of 56 atoms whose images lie 11.6 Å apart. There, at one mean-value k-point, away from Γ, VASP relaxed 25 defect structures with PBEsol, and then, with r²SCAN+rVV10, the best at each charge that the defect held. A relaxation stops, often at its first step in the second functional, once it is predicted to gain under 4 meV more in the first or 8 meV in the second, and that gain is counted. One that runs out of steps may have up to 50 meV left. The size correction (after Kumagai and Oba) uses a static permittivity of 10.4 to 11.5 by axis. Of two sites it is on the one that is lowest at a charge of −3, by 0.04 eV in PBEsol. Its other charges were started only there, and on another site its levels may differ.", "A shallow level's depth isn't the hybrid's own, since the model takes its mass and permittivity from the study in r²SCAN.", "The remaining notes are on the crystal's structure and ground state.", "A real form can lie above another if it is made at high pressure or temperature. DFT can also misrank two forms, as r²SCAN puts rutile above anatase, and hcp Co above bcc.", "r²SCAN+rVV10 puts Cu's and Ag's filled d levels too high, so such a compound's gap is typically 0.6 to 1.1 eV too narrow, and can close."], "caution": "Some of these results are doubtful; see the notes after them.", "values": {"host_band_gap_eV": 1.18, "stable_charges": null, "transition_levels": [{"charges": "+3/+1", "above_valence_band_eV": null, "below_conduction_band_eV": null}, {"charges": "+1/0", "above_valence_band_eV": 1.17, "below_conduction_band_eV": 0.02, "kind": "shallow donor"}]}, "structure": {"cell": {"a": 5.799, "c": 11.761}, "sites": [["Ag", "1a", 0, 0, 0], ["In", "1b", 0.5, 0.5, 0.5], ["In", "4m", 0, 0.5, 0.2453], ["Se", "4n", 0.225, 0.225, 0.3883], ["Se", "4n", 0.2754, 0.2754, 0.8836]], "relaxed_in": "r²SCAN+rVV10", "starting_structure": "a measured one from the Crystallography Open Database"}, "ground_state": {"method": "r²SCAN+rVV10", "program": "our DFT code", "energy_above_hull_meV_per_atom": 6, "magnetic_order": "none"}, "notes_on_the_results": {"notes": ["VASP then ran HSE06 on five of the defect's structures and on the perfect cell, with the atoms held. Those are the states that were stable in r²SCAN or might become so, and the hybrid hasn't tested any other charge. The valence-band top is the perfect cell's highest level, moved by r²SCAN's step from its k-point to the true top, and the gap of 1.2 eV is HSE06's by our DFT code.", "The study in r²SCAN has these doubts. The energy at a charge of +3 turns on whether one of its orbitals shifts with a band edge from r²SCAN to HSE06, so neither that nor its levels are settled. At a charge of +2 the search missed a lower structure, that of the next charge, so its energy and levels aren't settled. That charge may be the lowest in mid-gap, so the energy there isn't settled. Whether a charge more positive than +2 is stable isn't known, since that turns on an energy that this method can't give. The hybrid ran only on its structures, so a level beside a charge of +2 isn't settled here either.", "As the Fermi level rises through the gap, the defect's charge seems to go from +3 to +1, then 0. (+3/+1) isn't settled, and came out 0.22 eV above the valence-band top and 0.96 eV below the conduction-band bottom. It takes more than one electron at once, but there the charge +2 lies 0.04 eV higher, so near that a negative U isn't shown. (+1/0) is shallow: no deeper state of its electron was found, and a hydrogen-like model with a calculated band mass of 0.14 free-electron masses binds it by roughly 0.016 eV. No negative state was found to be stable in the gap (though the crossing (+1/−1) lies only 0.10 eV inside the conduction band).", "Counting from the valence-band top, the study from r²SCAN+rVV10's energies, in the same gap, has (+3/+1) at 0.28 eV; (+1/0) at 1.15 eV. Not all of that study's levels are settled.", "At a charge of +1, it has 3 Se at 2.80 to 3.02 Å, 2 In at 2.89 Å and 1 Ag at 3.36 Å, where Se had 2 In at 2.56 Å and 1 Ag at 2.64 Å, and lies 1.1 Å off the site. At a charge of +3, it has 3 Se at 2.69 Å and 1 Ag at 2.81 Å, where Se had 2 In at 2.56 Å and 1 Ag at 2.64 Å (of which 2 In are now 3.61 to 3.66 Å away), and lies 1.8 Å off the site, and one Ag atom has moved 1.1 Å towards the defect's site.", "That near the valence-band top, and at so high a charge, (+3/+1) may not lie in the gap at all, given the error of the correction for the cell's size.", "No charge more positive than +3 was calculated, though it may reach one, so a level may be missing. Only the nearest neighbours are listed, so longer bonds may be left out.", "The remaining notes are on the crystal's structure and ground state.", "The crystal lies 6 meV per atom above another structure of this formula, one built by analogy with a form of AgIn₅S₈, in space group F-43m."], "on_the_method": {"known_error": "This sort of defect wasn't checked systematically, but donors' levels deeper than 0.1 eV were 0.3 eV from measured ones on average, and anion vacancies' 0.5 eV."}}, "run_times": {"this_property": ["Our DFT code, r²SCAN single point, 2 runs (14 atoms): 17 s (32 k-points) and 29 s (100 k-points) on 4 vCPUs (AMD EPYC).", "Our DFT code, r²SCAN single point with band energies (14 atoms, 64 k-points, bands at 59 k-points): 21 s on 16 vCPUs (AMD EPYC).", "Our DFT code, r²SCAN single point with band energies (14 atoms, 64 k-points, bands at 14 k-points): 31 s on 4 vCPUs (AMD EPYC).", "Our DFT code, HSE06 single point with band energies (14 atoms, 75 k-points, bands at 2 k-points): 4.1 min on 16 vCPUs (AMD EPYC).", "Our DFT code, r²SCAN single point with band energies (14 atoms, 75 k-points, bands at 4 k-points): 15 s on 4 vCPUs (AMD EPYC).", "Our DFT code, r²SCAN DFPT Γ-point phonons, permittivity and Born charges with their ground state (14 atoms, 100 k-points, 405-point k-mesh for the density and further k-points of its own for the field's response): 4.1 min on 16 vCPUs (AMD EPYC).", "pydefect, finite-size charge corrections, 32 runs: 2 to 4 s each on 4 vCPUs (AMD EPYC), summing to 80 s.", "Its runs, timed or not, include those on the perfect crystal, and the semilocal search for the defect's structures."]}}